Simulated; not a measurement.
{"material": "GaN with La on 33.3% of the cation sites, as a (0001) film at -2% biaxial strain", "series": ["GaN with 16 X on cation sites, in a cell of 48 formula units, as a film at -2% strain: the element X changes", "GaN with n La on cation sites, in a cell of 48 formula units, as a film at -2% strain: the number n changes", "GaN with 16 La on cation sites, in a cell of 48 formula units, as a film: the strain changes"], "method": "Plane-wave PAW DFT in our DFT code, with static nuclei, in a neutral periodic cell of 48 formula units, Ga32La16N48. Structures were searched with the learned potential PET-MAD, which also proposed the steps, and relaxed on r²SCAN+rVV10's forces at the k-point (¼, ¼, ¼). Values in r²SCAN, PBEsol and LDA are each relaxed again in that functional, on its own lattice, and HSE06's are single points on the r²SCAN+rVV10 structures. Energies, gaps and charges are taken on four k-points that include Γ, after a search for lower electronic states, which also tries spin in the main method, and in the others if the gap is narrow. A gap is between the last filled and the first empty level there, a defect's included. The smooth cutoff is centred at 570 eV, or 510 eV in HSE06. The film is a bulk cell with no surfaces, whose plane is held at this strain from the same composition's stress-free wurtzite phase (positive is tensile). Its height is free. The cations are in one fixed quasi-random arrangement. Coordinations are Hoppe's effective ones, with their weighted bond lengths. The dopants' and vacancies' sites aren't searched again in the reversed state, so it can differ in energy.", "known_errors": ["The checks against measurements give mean differences, for r²SCAN+rVV10 unless another method is named. Our marks were set beforehand. A value's is in brackets, and changes between compositions or stresses have to be within 50% of their size, with 80% going the right way.", "The polarisation, against the remanent one of AlScN, AlBN, AlYN, AlGdN, GaScN and ZnMgO films: 7% off on 15 values (mark 10%); the changes are 37% off; 6 of 6 go the right way. This met our marks.", "The steepest slope of a uniform reversal's energy against its polarisation, in stress-free cells, against alloy films' coercive fields: 4.0 times as large on 9 values (mark 50%). This missed our marks. In clamped AlScN it's 6 times. Films switch by nuclei and moving walls.", "That slope's relative changes, against those of coercive fields: the changes are 39% off; 12 of 14 go the right way. This met our marks.", "Barriers have no measured values. Other dopants weren't checked, nor the effects of vacancies.", "VASP's r²SCAN+rVV10 differs by 1% on 6 barriers (of 228 meV per formula unit on average).", "In undoped crystals, on 24 barriers (of 409 meV per formula unit on average), the differences from the RPA are 3% for r²SCAN+rVV10, 4% for r²SCAN, 8% for PBEsol, 4% for LDA and 2% for HSE06.", "The free path is searched twice, the second time harder, and the lower sound one is kept. ", "Our DFT code warns that the Berry phases' mesh is coarse, but 2×2×4 k-points changed 7 polarisations by 0.2% at most.", "Another quasi-random arrangement of the dopants changed 12 uniform barriers by 4% on average, and 19 meV per formula unit at most."], "starting_state": {"r²SCAN+rVV10": {"a_A": 3.363, "c_A": 5.623, "c_over_a": 1.672, "mean_u": 0.3719, "least_and_most_buckling_of_a_column_A": [0.35, 0.96], "volume_per_cation_site_A3": 27.53, "by_element": {"Ga": {"coordination": 3.9, "bond_A": 1.968, "bader_charge_e": 1.59}, "La": {"coordination": 4.1, "bond_A": 2.371, "bader_charge_e": 1.82}, "N": {"coordination": 3.1, "bond_A": 2.005, "bader_charge_e": -1.67}}, "mean_stress_in_the_plane_GPa": -3.9}, "gap_eV": {"r²SCAN+rVV10": 1.56, "HSE06": 2.35}}, "uniform_reversal": {"by the layered hexagonal structure": {"motion": "Each buckled layer flattens, and buckles the other way.", "no_band_to_a_reversed_state": "In r²SCAN+rVV10 the reversed state had 1 of its 24 columns turn back. It ended with a mean buckling of 0.67 Å the reversed way, 0 columns flat, and its atoms 0.32 Å rms sideways from their sites."}}, "run_times": ["relaxations in our DFT code, with steps from PET-MAD, with no result as it ran out of memory: 461 s on 8 vCPUs (Intel Xeon).", "one route's r²SCAN+rVV10 relaxations and elastic bands in our DFT code, with starts and steps from PET-MAD (96 atoms): 1,114 s on 16 vCPUs (Intel Xeon).", "r²SCAN+rVV10 single points in our DFT code, with a search for lower electronic states and Bader charges (96 atoms): 1,186 s on 8 vCPUs (Intel Xeon).", "the phases, bands and saddle relaxed again in r²SCAN, in our DFT code, with steps from PET-MAD (96 atoms): 238 s on 8 vCPUs (AMD EPYC).", "r²SCAN single points in our DFT code, with a search for lower electronic states (96 atoms): 35 s on 8 vCPUs (AMD EPYC).", "the phases, bands and saddle relaxed again in PBEsol, in our DFT code, with steps from PET-MAD (96 atoms): 172 s on 8 vCPUs (AMD EPYC).", "PBEsol single points in our DFT code, with a search for lower electronic states (96 atoms): 29 s on 8 vCPUs (Intel Xeon).", "the phases, bands and saddle relaxed again in LDA, in our DFT code, with steps from PET-MAD (96 atoms): 194 s on 8 vCPUs (AMD EPYC).", "LDA single points in our DFT code, with a search for lower electronic states (96 atoms): 23 s on 8 vCPUs (Intel Xeon).", "HSE06 single points in our DFT code, with a search for lower electronic states (96 atoms): 294 s on 16 vCPUs (AMD EPYC)."]}